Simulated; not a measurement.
{"formula": "CsSm(CO3)2", "space_group": "C2/c", "property": "point defect", "of": {"defect": "Sm on Cs's site"}, "method": {"name": "r²SCAN supercell at one k-point, searched from several starting structures in PBEsol, corrected for its size, and set against HSE06's band edges, with the 4f electrons of Sm held in the core, as many as Sm³⁺ has", "program": "VASP 6.6.1, with our DFT code for the band edges and the permittivity, and pydefect 0.10.1 for the correction", "known_error": "This sort of defect wasn't checked systematically, but donors' levels deeper than 0.1 eV were 0.4 eV from measured ones on average, and anion vacancies' 0.6 eV; any level at which the 4f shell of Sm gains or loses an electron is missing, and so is any charge that needs one; formation energies were 0.5 eV off for Schottky and Frenkel pairs, nearly all in halides, and a like calculation of neutral oxygen vacancies was 0.8 eV off."}, "notes": ["Charges from +2 to 0 were calculated, in a supercell of 80 atoms whose images lie 9.5 Å apart. There, at one mean-value k-point, away from Γ, VASP relaxed twelve defect structures with PBEsol, and then, with r²SCAN, the best at each charge that the defect held. A relaxation stops, often at its first step in the second functional, once it is predicted to gain under 4 meV more in the first or 8 meV in the second, and that gain is counted. One that runs out of steps may have up to 50 meV left. The size correction (after Kumagai and Oba) uses a static permittivity of 7.7 to 8.0 by axis.", "Aligned by the mean electrostatic potential, HSE06's valence-band top lies 0.86 eV below r²SCAN's, and its conduction-band bottom 0.42 eV above r²SCAN's, whose gap is 4.76 eV with the supercell's settings. The 4f electrons of Sm are held in the core, so any band edge, level or trapping that they would bring is left out. Unless it is said below, a deep level stays put while those edges move, so its depth changes by that edge's shift.", "The remaining notes are on the crystal's structure and ground state.", "Sm is calculated as trivalent, with its 4f electrons held in the core, so their moment and levels are left out. Its PAW file is pslibrary's, regenerated with an added f projector that was set by agreement with VASP.", "Sm's empty 4f level may really lie below the conduction band, and narrow the gap.", "The gap in r²SCAN is usually too narrow, unless a real 4f level lies inside it."], "caution": "Some of these results are doubtful; see the notes after them.", "values": {"host_band_gap_eV": 6.05, "stable_charges": [2, 0], "further_charges_may_be_stable": true, "transition_levels": [{"charges": "+2/0", "above_valence_band_eV": 3.72, "below_conduction_band_eV": 2.32}], "formation_energy_with_fermi_level_at_valence_band_top_eV": {"+2": -4.06, "+1": 0.52, "0": 3.38}, "formation_energy_with_fermi_level_in_mid_gap_eV": 1.98, "growth_for_these_energies": {"favours_the_defect": "most", "chemical_potentials_from_elements_at_0_K_eV": {"Sm": -5.87, "Cs": -2.17}, "in_equilibrium_with": ["elemental C", "solid Sm₂(CO₃)₃ (structure by analogy)", "solid Sm₂O₂(CO₃) (structure by analogy)"]}, "opposite_growth": {"chemical_potentials_from_elements_at_0_K_eV": {"Sm": -8.92, "Cs": -2.84}, "in_equilibrium_with": ["O₂ gas at 1000 K and 1 bar", "solid Cs₂C₂O₅ from our own calculations"], "adds_to_formation_energy_eV": 2.38}}, "structure": {"cell": {"a": 9.132, "b": 9.396, "c": 7.411, "beta": 111.13}, "sites": [["Cs", "4e", 0, 0.1, 0.25], ["Sm", "4e", 0, 0.5951, 0.25], ["C", "8f", 0.2207, 0.3739, 0.2401], ["O", "8f", 0.0855, 0.3811, 0.0971], ["O", "8f", 0.1779, 0.2202, 0.753], ["O", "8f", 0.2438, 0.4671, 0.3742]], "relaxed_in": "r²SCAN", "starting_structure": "a calculated one from the Alexandria database"}, "ground_state": {"method": "r²SCAN", "program": "our DFT code", "energy_above_hull_meV_per_atom": 13, "magnetic_order_without_4f_moments": "none"}, "notes_on_the_results": {"notes": ["The level (+2/0) takes more than one electron at once (negative U), and there the charge +1 lies 0.86 eV higher.", "At a charge of +2, it has 7 O at 2.30 to 2.56 Å and 4 C at 2.77 to 3.40 Å, where Cs had 10 O at 2.99 to 3.42 Å and 4 C at 3.29 Å (of which 4 O are now 3.58 to 3.98 Å away), and lies 0.7 Å off the site, and one O atom has moved 1.2 Å towards the defect's site. At a charge of 0, it has 8 O at 2.18 to 3.60 Å and 3 C at 2.55 to 3.38 Å, where Cs had 10 O at 2.99 to 3.42 Å and 4 C at 3.29 Å (of which 1 C is now 3.55 Å away and 2 O are now 3.92 to 3.97 Å away), and lies 0.7 Å off the site, and 5 O atoms have moved 0.7 to 1.0 Å off their sites.", "No run was made at a negative charge, since the search stops where PBEsol shows no level of the defect's own for more electrons, so such a state isn't ruled out.", "O₂ is taken as no richer than at 1000 K and 1 bar, and all else is at 0 K. With the Fermi level less than 2.03 eV above the valence-band top its energy is below zero, so it would form until it had pushed the Fermi level back.", "Only the nearest neighbours are listed, so longer bonds may be left out. HSE06 often makes so wide a gap too narrow, by a few tenths of an eV or, in the widest, by over 2 eV, so levels may lie further from one edge or both than is given, and one just inside the true gap may be missed. The edges' error also passes into the formation energies of charged states, and of those with a shallow or localised carrier.", "The remaining notes are on the crystal's structure and ground state.", "The crystal lies 13 meV per atom above another structure of this formula, one built by analogy with a form of CsPrC₂O₆, in space group P-1."]}, "run_times": {"this_property": ["Our DFT code, r²SCAN single point (20 atoms, 36 k-points): 16 s on 4 vCPUs (Intel Xeon).", "Our DFT code, HSE06 single point with band energies (20 atoms, 18 k-points, bands at 1 k-point): 37 s on 16 vCPUs (AMD EPYC).", "Our DFT code, r²SCAN single point with band energies (20 atoms, 63 k-points, bands at 4 k-points): 33 s on 4 vCPUs (Intel Xeon).", "Our DFT code, r²SCAN DFPT Γ-point phonons, permittivity and Born charges with their ground state (20 atoms, 36 k-points): 3.6 min on 16 vCPUs (AMD EPYC).", "pydefect, finite-size charge corrections, 10 runs: 2 to 3 s each on 4 vCPUs, summing to 25 s.", "Its runs, timed or not, include those on the perfect crystal, and any on an element, but not those behind its hull of competing phases."]}}